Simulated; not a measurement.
{"formula": "HfCuBi", "space_group": "I4/mmm", "property": "electric field gradients and quadrupole couplings", "method": {"name": "r²SCAN+rVV10", "program": "dft", "known_error": "In our tests on 74 crystals, 83 quadrupole couplings of various elements lay typically 10% from the measured ones, and within 25% four times in five, though small ones can be far off."}, "notes": ["The gradients are for atoms at rest. Vzz is the tensor's principal value of largest size. A coupling is the size of eQVzz/h, for the isotope's tabulated quadrupole moment Q (Stone, IAEA, INDC(NDS)-0833, 2021, and for Bi arXiv:2503.19488). The gradients are calculated with harder PAW data than usual, which can change the gradients at elements other than Bi by about a tenth.", "Spin–orbit coupling is left out, which can move the gradients at and beside Hf and Bi. In our tests it moved some heavy elements' by next to nothing, and Bi's in Bi₂Se₃ by over half."], "caution": "Some of these results are doubtful; see the notes after them.", "structure": {"cell": {"a": 3.162, "c": 26.628}, "sites": [["Hf", "4e", 0, 0, 0.1668], ["Cu", "4e", 0, 0, 0.2723], ["Bi", "4e", 0, 0, 0.4213]], "relaxed_in": "r²SCAN+rVV10", "starting_structure": "a calculated one from the Alexandria database"}, "values": {"sites": {"Hf": {"Vzz_1e21_V_per_m2": 5.6, "asymmetry": 0.0, "isotope": "177Hf", "quadrupole_coupling_size_MHz": 457, "highest_NQR_line_MHz": 97.9}, "Cu": {"Vzz_1e21_V_per_m2": 0.95, "asymmetry": 0.0, "isotope": "63Cu", "quadrupole_coupling_size_MHz": 5.07, "highest_NQR_line_MHz": 2.53}, "Bi": {"Vzz_1e21_V_per_m2": -51.0, "asymmetry": 0.0, "Vzz_axis": "along c", "isotope": "209Bi", "quadrupole_coupling_size_MHz": 520, "highest_NQR_line_MHz": 86.7}}}, "ground_state": {"method": "r²SCAN+rVV10", "program": "dft", "energy_above_hull_meV_per_atom": 106, "magnetic_order": "none"}, "notes_on_the_results": {"notes": ["By Löwdin's projections, Bi's p orbital along the axis of Vzz holds 1.28 electrons, and the two across it 0.98 each on average. These counts move charge from anions to cations, so they compare only between sites with like neighbours, and to about 0.03 electron. In our tests such counts followed large changes of a gradient, but not always those of about 10%.", "At Hf and Cu, a coarser mesh of k-points may change the gradient by up to a quarter, or by 0.04 × 10²¹ V/m² where it is small."]}, "run_times": {"this_property": ["r²SCAN+rVV10 single point with electric field gradients (6 atoms, 3,136 k-points, 800 eV cutoff): 53 s on 16 vCPUs (AMD EPYC).", "r²SCAN+rVV10 single point with electric field gradients (6 atoms, 1,600 k-points, 800 eV cutoff): 75 s on 4 vCPUs (AMD EPYC).", "r²SCAN+rVV10 single point (6 atoms, 648 k-points): 28 s on 4 vCPUs (AMD EPYC).", "Together these used 21 vCPU-minutes."]}}